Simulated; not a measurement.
{"formula": "LaYMn4Si4", "space_group": "P4/mmm", "property": "Bader charges", "method": {"name": "r²SCAN, with Bader's analysis of the density", "program": "our DFT code", "known_error": "In our tests on over 100 crystals, our DFT code's and VASP's mean charges of an element differed by 0.01 e in the median, and by about 0.3 e at most, in perchlorates, where our DFT code's match a calculation with all the electrons."}, "notes": ["Sites are numbered by element in the order of the structure's list, and are given only where an element's atoms differ by 0.05 e or more.", "A Bader charge is not an oxidation state: in a salt it's usually smaller, and in an alloy it also counts how the atoms share the space.", "Our own script averages the atoms' charges, and gives any maximum of the density on a bond between two like atoms of a non-metal or metalloid to those atoms.", "Electrons between the atoms, as in an electride, count as an atom's unless the density has a maximum there.", "The remaining notes are on the crystal's structure and ground state.", "r²SCAN can give a metal moments that are too large, or that the real one lacks, and can choose the wrong order.", "r²SCAN's large moments on Mn made several metals' volumes over 5% too large in our tests."], "structure": {"cell": {"a": 4.09, "c": 10.56}, "sites": [["La", "1a", 0, 0, 0], ["Y", "1d", 0.5, 0.5, 0.5], ["Mn", "4i", 0, 0.5, 0.2571], ["Si", "2g", 0, 0, 0.3867], ["Si", "2h", 0.5, 0.5, 0.1218]], "relaxed_in": "r²SCAN", "starting_structure": "a calculated one from the Materials Project"}, "values": {"mean_charges_e": {"La": 1.45, "Y": 1.71, "Mn": 0.32, "Si": -1.12}, "charges_of_unlike_sites_e": {"Si1": -1.16, "Si2": -1.07}, "mean_basin_volumes_Å3": {"La": 21.1, "Y": 15.6, "Mn": 14.0, "Si": 21.0}}, "ground_state": {"method": "r²SCAN", "program": "our DFT code", "energy_above_hull_meV_per_atom": 4, "magnetic_order": "antiferromagnetic"}, "run_times": {"this_property": ["Our DFT code, r²SCAN single point with Bader charges (20 atoms, 324 k-points, spin-polarised): 30 s on 16 vCPUs (AMD EPYC)."]}}